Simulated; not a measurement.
{"formula": "CeTe", "space_group": "Pm-3m", "property": "Bader charges", "method": {"name": "r²SCAN+rVV10, with Bader's analysis of the density", "program": "our DFT code", "known_error": "In our tests on over 100 crystals, our DFT code's and VASP's mean charges of an element differed by 0.01 e in the median, and by about 0.3 e at most, in perchlorates, where our DFT code's match a calculation with all the electrons."}, "notes": ["A Bader charge is not an oxidation state: in a salt it's usually smaller, and in an alloy it also counts how the atoms share the space.", "Our own script averages the atoms' charges, and gives any maximum of the density on a bond between two like atoms of a non-metal or metalloid to those atoms.", "Electrons between the atoms, as in an electride, count as an atom's unless the density has a maximum there.", "The values leave out spin–orbit coupling.", "The remaining notes are on the crystal's structure and ground state.", "r²SCAN leaves the 4f electron of trivalent Ce at the Fermi level, which can make an insulator a metal. A partly filled 4f shell has several states in r²SCAN, and a calculation can end in one that is up to 0.1 eV per atom above the lowest.", "r²SCAN+rVV10 can give a metal moments that are too large, or that the real one lacks, and can choose the wrong order."], "caution": "The crystal's structure or ground state is in some doubt; see the notes after the results.", "values": {"mean_charges_e": {"Ce": 1.25, "Te": -1.25}, "mean_basin_volumes_Å3": {"Ce": 24.1, "Te": 34.9}}, "structure": {"cell": {"a": 3.893}, "sites": [["Ce", "1a", 0, 0, 0], ["Te", "1b", 0.5, 0.5, 0.5]], "relaxed_in": "r²SCAN+rVV10", "starting_structure": "a calculated one from the Open Quantum Materials Database"}, "ground_state": {"method": "r²SCAN+rVV10", "program": "our DFT code", "energy_above_hull_meV_per_atom": 94, "magnetic_order": "ferromagnetic", "kind_of_order_is_decided_in_this_method": false}, "notes_on_the_results": {"notes": ["The remaining notes are on the crystal's structure and ground state.", "The crystal lies 94 meV per atom above another structure of this formula, a measured one (COD 9008617) in space group Fm-3m.", "The magnetic order is undecided, since the states that were compared may fill their orbitals differently."]}, "run_times": {"this_property": ["Our DFT code, r²SCAN+rVV10 single point with Bader charges (2 atoms, 3,456 k-points, spin-polarised): 2.4 min on 4 vCPUs (Intel Xeon)."]}}